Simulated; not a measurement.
{"property": "hyperfine couplings of a paramagnetic defect, as ESR and ENDOR would see them", "host": "wurtzite AlN", "formula": "AlN", "defect": "Y on a site of Al next to an interstitial N", "symbol": "Y_Al–N_i", "charge": 2, "spin_S": "1/2", "method": "Every coupling is calculated by DFT, and not measured, in the plane-wave PAW program VASP 6.6.1 (a patched build), with the tensors as in Szász, Hornos, Marsman and Gali (Phys. Rev. B 88, 075202). Each is under its method's name: the screened hybrid HSE06; DD-PBE0, an unscreened hybrid with a share of 1/ε∞ = 0.236 of exact exchange (with ε∞ from r²SCAN in our DFT code); the meta-GGA r²SCAN; or the GGA PBEsol. With less exact exchange a trapped carrier tends to spread further. The cell has 160 sites, on r²SCAN's lattice from our DFT code, with the Γ point alone, a cutoff of 400 eV and the PAW files Al_GW, N and Y_sv. The starting structure and the spin came from an earlier search over sites, shapes and spins, in r²SCAN and HSE06 in our DFT code. HSE06 relaxed it at that spin, aiming at forces under 0.05 eV/Å. Each method was then made self-consistent at that one structure and spin, from HSE06's orbitals. To show the one k-point's error, which is probably smaller in the hybrids, PBEsol was also run on a 2×2×2 Monkhorst–Pack mesh. The contact term includes VASP's perturbative term for the core's polarisation at N, which VASP finds with a GGA's potential in every method. It leaves out the frozen core's polarisation at Al and Y. The calculation is scalar-relativistic, with no spin–orbit coupling, and so has no g shift and no orbital term. It has no vibrations either. Nuclear spins, moments and abundances are from EasySpin's table, after Stone (IAEA INDC(NDS)-0658 and 0650).", "lab_check": "For nuclei other than transition-metal guests' own, the method passed its check against 73 measured couplings of 45 centres: HSE06's median error in a coupling's size was 7%, with 65 within 30%. DD-PBE0's was 7%, r²SCAN's 10% and PBEsol's 19%. HSE06's median error in 16 measured quadrupole couplings' sizes was 8%, and 58 of 71 centres had the point group of their source's model. Signs weren't checked, and many of the measured values were read from abstracts or from others' tables. Another 8 measured centres have no finished calculation.", "known_error": "In tests in HSE06 on a few centres, the largest coupling of the atom with the most spin changed by up to 7% in a cell twice as large (5 centres, in SiC, AlN, Si₃N₄ and HfO₂), by up to 3% with a higher cutoff and finer grids (9 centres), and by under 1% when relaxed further (10). In the first two of those tests, weaker couplings changed by up to 11% and 6%. All of those were at the Γ point. For five more centres in smaller cells of InGaZnO₄, In₂O₃ and ZnO, three of them at a mean-value point, the higher cutoff and finer grids changed none by over 4%. In narrower gaps the spin reaches further, and the errors are larger: for Se⁺ in Si, in PBEsol, 512 sites on a mesh changed the nearest Si's coupling by about 20%, and a weaker one by over a factor of two. Each PAW file was tested on a few small radicals or free ions, against all-electron X2C in PySCF in the same functional, with the coupling's operator by our own code. Each isotope below has VASP's error in a for the worst test with s-like spin, and for the worst with pure p or d spin, whose a comes from polarisation alone, where there was such a test. Those errors are percentages of the all-electron HSE06 value, and a positive one lies on the side away from zero. With p or d spin, much of r²SCAN's and PBEsol's difference from HSE06 in a is this error in the core's treatment, so b and the atoms' spins compare the functionals more fairly. The field gradients weren't tested in that way. Quadrupole couplings of B, Zn, Ga, Ge and In may be somewhat off. Searching 61 defects again, with three times the random moves, found a lower state at 7 of their 183 stable charges (4%).", "definitions": "Couplings are for H = S·A·I, with the state's whole spin S, and include the sign of the isotope's magnetic moment. The isotropic part a is the contact term. The axial part b is half of the dipolar principal value of largest size, so an axial tensor has a + 2b along its axis and a − b across it. At g = 2, 28.0 MHz splits a line by 1 mT. Vzz is the electric field gradient's principal value of largest size, and η is |Vxx − Vyy|/|Vzz|. In the methods other than HSE06, b and Vzz are from the principal values whose axes lie nearest to HSE06's. An atom's spin is the net spin, in electrons, of all the space that is nearer to it than to any other atom, so a vacancy's is shared among its neighbours. The parts by angular momentum are those within its PAW sphere, which misses much of a diffuse orbital and can take in some of a neighbour's. Places are in Å from the defect's middle. They and the axes are in the Cartesian frame of the primitive cell below. A small v is a vacancy.", "notes": ["The quadrupole coupling of Al may be somewhat too small, through its PAW file."], "structure_in_HSE06": {"in_words": "One Y lies on a 4-fold site of Al, with 6 N at 2.11 to 3.10 Å. One N lies 0.88 Å from a 4-fold site of N, with 1 N at 1.19 Å, 1 Al at 1.88 Å and 1 Y at 2.35 Å. Those two atoms are 2.35 Å apart. Of the host's other atoms, these have drawn together: N–Al from 3.08 to 2.14 Å. Of the host's other atoms, these have drawn apart: Al–N from 1.90 to 2.97 Å.", "atoms_as_element_x_y_z_spin": ["N -0.31 0.38 -0.81 0.53", "Y 1.19 -0.79 0.57 0.01", "N -0.88 0.42 0.24 0.28", "Al -0.33 0.07 -2.66 0.01", "N 2.94 0.20 -0.07 0.00", "N 1.22 -2.82 -0.08 0.00", "N 1.20 -0.79 2.72 0.00", "N -0.36 1.96 -2.57 0.00", "Al -0.38 2.27 0.82 0.02"]}, "spin_on_all_atoms_by_element": {"HSE06": {"Al": 0.07, "N": 0.92, "Y": 0.01}, "DD-PBE0": {"Al": 0.07, "N": 0.92, "Y": 0.01}, "r²SCAN": {"Al": 0.07, "N": 0.92, "Y": 0.01}, "PBEsol": {"Al": 0.09, "N": 0.9, "Y": 0.01}, "PBEsol on the mesh": {"Al": 0.08, "N": 0.9, "Y": 0.01}}, "isotopes": {"¹⁴N": {"I": "1", "γ/2π_MHz/T": 3.078, "Q_barn": 0.02044, "natural_abundance_percent": 99.632, "tests_on_radicals": {"with s-like spin": {"all_electron_a_in_HSE06_MHz": 127, "VASP's_error_percent": {"HSE06": 2, "r²SCAN": 13, "PBEsol": 5}}, "with pure p spin": {"all_electron_a_in_HSE06_MHz": 26.2, "VASP's_error_percent": {"HSE06": 6, "r²SCAN": 67, "PBEsol": 22}}, "VASP's_error_in_b_in_HSE06_percent": 3}}, "⁸⁹Y": {"I": "1/2", "γ/2π_MHz/T": -2.095, "natural_abundance_percent": 100.0, "tests_on_radicals": {"with pure d spin": "none", "with s-like spin": {"all_electron_a_in_HSE06_MHz": -782, "VASP's_error_percent": {"HSE06": 3, "r²SCAN": 4, "PBEsol": 3}}, "VASP's_error_in_b_in_HSE06_percent": 8}}, "²⁷Al": {"I": "5/2", "γ/2π_MHz/T": 11.103, "Q_barn": 0.1466, "natural_abundance_percent": 100.0, "tests_on_radicals": {"with s-like spin": {"all_electron_a_in_HSE06_MHz": 640, "VASP's_error_percent": {"HSE06": -1, "r²SCAN": -5, "PBEsol": 0}}, "with pure p spin": {"all_electron_a_in_HSE06_MHz": -118, "VASP's_error_percent": {"HSE06": 4, "r²SCAN": 11, "PBEsol": -4}}, "VASP's_error_in_b_in_HSE06_percent": 0}}}, "about_the_shells": "No symmetry was imposed on the runs. The approximate point group has those of the crystal's operations that keep the nearby atoms within 0.07 Å (0.2 Å in a flexible network, if its bonds match), and the main spins and their couplings within 15%, in HSE06 or on a mesh if one was run. Spins and tensors are averaged over it, since the supercell and its k-point often have less symmetry than the defect. Where they split like nuclei by more than that, the group found is too low. A shell is the nuclei of one element that lie about as far from the defect's middle and whose principal values match within about 5% of the largest, by symmetry or by chance. Its values are their mean, and its place, neighbours and axis are those of one of them. Only the defect's own atoms, those with the most spin and the most strongly coupled are given, and none that lies nearly as close to the defect's image in the next cell. The values are for one frozen structure, whose spin can be gathered on fewer atoms than ESR finds. A real centre that hops or tunnels between like distortions shows their average, and one on another of the host's sites may differ.", "approximate_point_group": "C1", "shells": [{"nucleus": "¹⁴N", "count": 1, "role": "the defect's own and the one with the most spin in HSE06", "place_Å": "-0.31 0.38 -0.81", "neighbours": "1 N at 1.19 Å, 1 Al at 1.88 Å and 1 Y at 2.35 Å", "spin_on_each_atom": {"HSE06": 0.53, "DD-PBE0": 0.528, "r²SCAN": 0.52, "PBEsol": 0.476, "PBEsol on the mesh": 0.472}, "spin_in_its_sphere_in_HSE06": {"s": 0.012, "p": 0.365}, "isotropic_a_MHz": {"HSE06": 16.4, "DD-PBE0": 15.7, "r²SCAN": 27.1, "PBEsol": 7.6, "PBEsol on the mesh": 7.45}, "core's_part_of_a_in_HSE06_MHz": -30.7, "axial_b_MHz": {"HSE06": 30.2, "DD-PBE0": 30.1, "r²SCAN": 29.7, "PBEsol": 25.7, "PBEsol on the mesh": 25.6}, "principal_values_in_HSE06_MHz": [76.8, -15.3, -12.4], "axis_of_b_in_HSE06": "0.67 0.68 0.31", "quadrupole_coupling_eQVzz/h_MHz": {"HSE06": 4.76, "DD-PBE0": 4.74, "r²SCAN": 4.23, "PBEsol": 3.97, "PBEsol on the mesh": 4.04}, "η_in_HSE06": 0.05}, {"nucleus": "¹⁴N", "count": 1, "role": "the defect's own", "place_Å": "-0.88 0.42 0.24", "from_the_nearest_atom_with_the_most_spin_Å": 1.19, "neighbours": "1 N at 1.19 Å, 2 Al at 1.96 to 2.00 Å and 1 Y at 2.42 Å", "spin_on_each_atom": {"HSE06": 0.28, "DD-PBE0": 0.28, "r²SCAN": 0.278, "PBEsol": 0.272, "PBEsol on the mesh": 0.274}, "spin_in_its_sphere_in_HSE06": {"s": 0.004, "p": 0.182}, "isotropic_a_MHz": {"HSE06": 1.84, "DD-PBE0": 1.46, "r²SCAN": 8.68, "PBEsol": -0.62, "PBEsol on the mesh": -0.47}, "core's_part_of_a_in_HSE06_MHz": -15.8, "axial_b_MHz": {"HSE06": 17.0, "DD-PBE0": 17.0, "r²SCAN": 16.5, "PBEsol": 15.2, "PBEsol on the mesh": 15.3}, "principal_values_in_HSE06_MHz": [35.9, -16.0, -14.4], "axis_of_b_in_HSE06": "0.77 0.54 0.32", "quadrupole_coupling_eQVzz/h_MHz": {"HSE06": 3.39, "DD-PBE0": 3.37, "r²SCAN": 2.99, "PBEsol": 2.69, "PBEsol on the mesh": 2.72}, "η_in_HSE06": 0.44}, {"nucleus": "⁸⁹Y", "count": 1, "role": "the defect's own", "place_Å": "1.19 -0.79 0.57", "from_the_nearest_atom_with_the_most_spin_Å": 2.35, "neighbours": "6 N at 2.11 to 3.10 Å", "spin_on_each_atom": {"HSE06": 0.008, "DD-PBE0": 0.008, "r²SCAN": 0.009, "PBEsol": 0.015, "PBEsol on the mesh": 0.015}, "spin_in_its_sphere_in_HSE06": {"s": -0.001, "d": 0.007, "f": 0.002}, "isotropic_a_MHz": {"HSE06": 3.63, "DD-PBE0": 3.59, "r²SCAN": 4.29, "PBEsol": 3.01, "PBEsol on the mesh": 3.07}, "axial_b_MHz": {"HSE06": -0.61, "DD-PBE0": -0.61, "r²SCAN": -0.62, "PBEsol": -0.77, "PBEsol on the mesh": -0.71}, "principal_values_in_HSE06_MHz": [4.51, 3.97, 2.42], "axis_of_b_in_HSE06": "-0.32 0.02 0.95"}, {"nucleus": "²⁷Al", "count": 1, "place_Å": "-2.22 -0.91 0.76", "from_the_nearest_atom_with_the_most_spin_Å": 2.79, "neighbours": "4 N at 1.82 to 1.96 Å", "spin_on_each_atom": {"HSE06": 0.027, "DD-PBE0": 0.028, "r²SCAN": 0.028, "PBEsol": 0.029, "PBEsol on the mesh": 0.028}, "spin_in_its_sphere_in_HSE06": {"s": 0.003, "p": 0.015, "d": 0.008}, "isotropic_a_MHz": {"HSE06": 26.4, "DD-PBE0": 26.8, "r²SCAN": 33.2, "PBEsol": 33.4, "PBEsol on the mesh": 31.6}, "axial_b_MHz": {"HSE06": 7.52, "DD-PBE0": 7.54, "r²SCAN": 7.44, "PBEsol": 7.45, "PBEsol on the mesh": 7.34}, "principal_values_in_HSE06_MHz": [41.4, 19.0, 18.7], "axis_of_b_in_HSE06": "0.78 0.55 -0.30", "quadrupole_coupling_eQVzz/h_MHz": {"HSE06": 19.6, "DD-PBE0": 19.6, "r²SCAN": 18.3, "PBEsol": 18.0, "PBEsol on the mesh": 18.0}, "η_in_HSE06": 0.23}, {"nucleus": "²⁷Al", "count": 1, "place_Å": "-0.38 2.27 0.82", "from_the_nearest_atom_with_the_most_spin_Å": 2.49, "neighbours": "4 N at 1.83 to 2.00 Å", "spin_on_each_atom": {"HSE06": 0.018, "DD-PBE0": 0.018, "r²SCAN": 0.018, "PBEsol": 0.02, "PBEsol on the mesh": 0.019}, "spin_in_its_sphere_in_HSE06": {"s": 0.002, "p": 0.007, "d": 0.005}, "isotropic_a_MHz": {"HSE06": 20.4, "DD-PBE0": 20.7, "r²SCAN": 25.0, "PBEsol": 23.8, "PBEsol on the mesh": 23.4}, "axial_b_MHz": {"HSE06": 4.59, "DD-PBE0": 4.6, "r²SCAN": 4.57, "PBEsol": 4.61, "PBEsol on the mesh": 4.55}, "principal_values_in_HSE06_MHz": [29.6, 16.1, 15.6], "axis_of_b_in_HSE06": "0.05 0.93 0.36", "quadrupole_coupling_eQVzz/h_MHz": {"HSE06": 22.6, "DD-PBE0": 22.6, "r²SCAN": 21.4, "PBEsol": 21.3, "PBEsol on the mesh": 21.2}, "η_in_HSE06": 0.08}, {"nucleus": "¹⁴N", "count": 1, "place_Å": "-1.95 -0.83 -2.57", "from_the_nearest_atom_with_the_most_spin_Å": 2.69, "neighbours": "4 Al at 1.86 to 1.89 Å", "spin_on_each_atom": {"HSE06": 0.049, "DD-PBE0": 0.049, "r²SCAN": 0.055, "PBEsol": 0.059, "PBEsol on the mesh": 0.059}, "spin_in_its_sphere_in_HSE06": {"s": 0.003, "p": 0.035}, "isotropic_a_MHz": {"HSE06": 8.01, "DD-PBE0": 7.97, "r²SCAN": 9.51, "PBEsol": 7.76, "PBEsol on the mesh": 7.71}, "core's_part_of_a_in_HSE06_MHz": -2.52, "axial_b_MHz": {"HSE06": 2.73, "DD-PBE0": 2.74, "r²SCAN": 3.03, "PBEsol": 3.09, "PBEsol on the mesh": 3.07}, "principal_values_in_HSE06_MHz": [13.5, 5.28, 5.27], "axis_of_b_in_HSE06": "0.62 0.40 0.68", "quadrupole_coupling_eQVzz/h_MHz": {"HSE06": 0.33, "DD-PBE0": 0.33, "r²SCAN": 0.32, "PBEsol": 0.28, "PBEsol on the mesh": 0.29}, "η_in_HSE06": 0.88}, {"nucleus": "²⁷Al", "count": 1, "place_Å": "-0.33 0.07 -2.66", "from_the_nearest_atom_with_the_most_spin_Å": 1.88, "neighbours": "5 N at 1.86 to 2.14 Å and 2 Al at 2.61 to 2.62 Å", "spin_on_each_atom": {"HSE06": 0.011, "DD-PBE0": 0.011, "r²SCAN": 0.01, "PBEsol": 0.013, "PBEsol on the mesh": 0.013}, "spin_in_its_sphere_in_HSE06": {"p": 0.004, "d": 0.005}, "isotropic_a_MHz": {"HSE06": 3.0, "DD-PBE0": 3.19, "r²SCAN": 4.11, "PBEsol": 8.43, "PBEsol on the mesh": 7.78}, "axial_b_MHz": {"HSE06": 3.97, "DD-PBE0": 3.97, "r²SCAN": 3.75, "PBEsol": 3.89, "PBEsol on the mesh": 3.9}, "principal_values_in_HSE06_MHz": [10.9, -1.17, -0.77], "axis_of_b_in_HSE06": "0.03 0.21 0.98", "quadrupole_coupling_eQVzz/h_MHz": {"HSE06": 11.7, "DD-PBE0": 11.7, "r²SCAN": 10.7, "PBEsol": 10.2, "PBEsol on the mesh": 10.1}, "η_in_HSE06": 0.34}, {"nucleus": "¹⁴N", "count": 1, "place_Å": "-3.53 0.11 0.01", "from_the_nearest_atom_with_the_most_spin_Å": 3.33, "neighbours": "4 Al at 1.82 to 1.91 Å", "spin_on_each_atom": {"HSE06": 0.028, "DD-PBE0": 0.028, "r²SCAN": 0.03, "PBEsol": 0.035, "PBEsol on the mesh": 0.037}, "spin_in_its_sphere_in_HSE06": {"s": 0.002, "p": 0.02}, "isotropic_a_MHz": {"HSE06": 5.32, "DD-PBE0": 5.31, "r²SCAN": 6.21, "PBEsol": 5.44, "PBEsol on the mesh": 5.21}, "core's_part_of_a_in_HSE06_MHz": -1.42, "axial_b_MHz": {"HSE06": 1.61, "DD-PBE0": 1.62, "r²SCAN": 1.75, "PBEsol": 1.86, "PBEsol on the mesh": 2.01}, "principal_values_in_HSE06_MHz": [8.55, 3.72, 3.69], "axis_of_b_in_HSE06": "1.00 0.02 0.04", "quadrupole_coupling_eQVzz/h_MHz": {"HSE06": -0.43, "DD-PBE0": -0.43, "r²SCAN": -0.42, "PBEsol": -0.37, "PBEsol on the mesh": -0.4}, "η_in_HSE06": 0.68}], "agreement_between_methods": {"about": "Each is against HSE06. The overlap is 1 − Σ|s − s′|/Σ(|s| + |s′|) over all atoms, and is 1 where their spins are the same. The counts and the mean are over the shells above that have a principal value of 5 MHz or more in HSE06, and the mean is of the changes' sizes, in the principal value whose axis lies nearest to that of HSE06's largest. DD-PBE0 has nearly HSE06's share of exact exchange in this host, so their agreement is little test.", "DD-PBE0": {"overlap_of_the_atoms'_spins": 1.0, "shells_with_the_same_sign_of_a": "7 of 7", "same_strongest_shell": true, "mean_change_in_the_largest_principal_value_percent": 1}, "r²SCAN": {"overlap_of_the_atoms'_spins": 0.98, "shells_with_the_same_sign_of_a": "7 of 7", "same_strongest_shell": true, "mean_change_in_the_largest_principal_value_percent": 14}, "PBEsol": {"overlap_of_the_atoms'_spins": 0.94, "shells_with_the_same_sign_of_a": "6 of 7", "same_strongest_shell": true, "mean_change_in_the_largest_principal_value_percent": 18}}, "host_crystal": {"space_group": "P6_3mc", "primitive_cell_Å": ["3.1071 0.0000 0.0000", "-1.5536 2.6908 0.0000", "0.0000 0.0000 4.9789"], "supercell_matrix": [[-4, 0, 0], [1, -2, 2], [2, 5, 0]], "nearest_image_Å": 12.4}, "run_times": ["a rough start in PBEsol or PBEsol+U, an HSE06 relaxation, and the couplings in HSE06 and then in the three other methods, and in PBEsol on a mesh, in VASP (161 atoms): 5,157 s on 16 vCPUs (Intel Xeon)."]}